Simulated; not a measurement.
{"formula": "SrMgB2O5", "space_group": "P2_1/c", "property": "surface energy and band edges", "of": {"face": "(1 0 -1)", "termination": "O, with half a plane of B4O4 at 0.58 Å, O at 0.83 Å, O at 1.13 Å and Mg at 1.88 Å beneath it as cut"}, "method": {"name": "r²SCAN on a slab, with HSE06 for the band edges that are marked so", "program": "dft", "known_error": "In our tests on ten faces, ionisation energies were on average 0.4 eV off in HSE06 and 0.8 in r²SCAN, and up to 1.1 and 1.7 too low (MgO), and seven faces' affinities 0.3 and 0.4 eV off on average, and up to 0.9 and 1.2; the surface energy is untested."}, "notes": ["The band edges are the crystal's own, and leave out the face's states in the gap.", "The cut isn't flat, but goes round some atoms.", "The cut breaks 18.2 Sr–O (2.55 to 2.97 Å) and 3.0 Mg–O (2.03 Å) bonds per nm², for the two new faces together.", "The slab is bare and stoichiometric. A learned potential (PET-OMat) chose its cut and starting positions, from which r²SCAN relaxed it, with its middle held. A reconstruction may have been missed.", "The remaining notes are on the crystal's structure and ground state.", "The gap in r²SCAN is typically 20 to 30% too narrow, by our tests."], "values": {"surface_energy_J_per_m2": 1.0, "ionisation_energy_eV": 7.1, "electron_affinity_eV": 1.59, "ionisation_energy_hse06_eV": 7.95, "electron_affinity_hse06_eV": 1.32, "gap_at_face_eV": 3.88, "filled_surface_states_above_valence_top_eV": 0.62, "empty_surface_states_below_conduction_bottom_eV": 1.02, "tensile_surface_stress_averaged_over_directions_N_per_m": -0.9, "outer_atoms_move_out_from_slab_middle_A": {"O": -0.84}}, "structure": {"cell": {"a": 6.466, "b": 5.333, "c": 12.036, "beta": 102.59}, "sites": [["Sr", "4e", 0.1852, 0.1097, 0.1905], ["Mg", "4e", 0.347, 0.5857, 0.3945], ["B", "4e", 0.183, 0.0904, 0.4325], ["B", "4e", 0.3558, 0.6334, 0.1172], ["O", "4e", 0.1281, 0.1817, 0.8845], ["O", "4e", 0.1514, 0.6226, 0.8699], ["O", "4e", 0.2849, 0.082, 0.5493], ["O", "4e", 0.3774, 0.6036, 0.2303], ["O", "4e", 0.3978, 0.6493, 0.5666]], "relaxed_in": "r²SCAN", "starting_structure": "a calculated one from the Materials Project", "slab": {"atoms": 108, "thickness_A": 18.4, "surface_cell": {"a": 5.33, "b": 12.36, "gamma": 90.0}}}, "ground_state": {"method": "r²SCAN", "program": "dft", "energy_above_hull_meV_per_atom": 0, "magnetic_order": "none"}, "notes_on_the_results": {"notes": ["Another cut of this face gives 1.08 J/m²."]}, "run_times": {"this_property": ["The learned potential PET-OMat, first guess at the structure, which DFT may not use (36 atoms): 12 s on 4 vCPUs (Intel Xeon).", "The learned potential PET-OMat, screening and relaxations of candidate slabs, 4 runs: from 3.0 min (at most 128 atoms, 1 face) to 16 min (at most 128 atoms, 12 faces) on 16 vCPUs (AMD EPYC), summing to 32 min.", "r²SCAN relaxation in a fixed cell, 10 runs (cell with vacuum): from 18 s (36 atoms, 12 k-points, 6 steps) to 78 s (108 atoms, 8 k-points, 7 steps) on 16 vCPUs (AMD EPYC), summing to 8.1 min.", "r²SCAN single point, 13 runs: from 9 s (36 atoms, 48 k-points) to 48 s (108 atoms, 8 k-points, cell with vacuum) on 16 vCPUs (AMD EPYC), summing to 5.8 min.", "r²SCAN single point, 5 runs: from 16 s (36 atoms, 32 k-points) to 25 s (72 atoms, 3 k-points, cell with vacuum) on 4 vCPUs (AMD EPYC), summing to 1.8 min.", "r²SCAN single point with band energies, 5 runs (cell with vacuum): from 62 s (72 atoms, 16 k-points, bands at 22 k-points) to 2.0 min (108 atoms, 8 k-points, bands at 18 k-points) on 16 vCPUs (AMD EPYC), summing to 7.3 min.", "r²SCAN single point with band energies, 2 runs (36 atoms, bands at 1 k-point): 13 s (12 k-points) and 19 s (18 k-points) on 4 vCPUs (Intel Xeon).", "HSE06 single point with band energies (36 atoms, 12 k-points, bands at 2 k-points): 29 s on 16 vCPUs (AMD EPYC).", "HSE06 single point, 5 runs (cell with vacuum): from 38 s (36 atoms, 6 k-points) to 77 s (72 atoms, 3 k-points) on 16 vCPUs (AMD EPYC), summing to 5.0 min.", "Together these used 16 vCPU-hours.", "These runs were for 5 cuts of its faces together."]}}